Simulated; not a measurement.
{"formula": "LiPd(IO3)4", "space_group": "P-1", "property": "refractive index and optical absorption", "method": {"name": "r²SCAN+rVV10 by independent particles, moved to HSE06's gap, without excitons, local fields, phonons or spin–orbit coupling", "program": "dft", "known_error": "We have no test on magnets, and in our tests on 54 other crystals with direct gaps over 1.2 eV, it missed the refractive index measured below the gap by 3% on average."}, "notes": ["Spin–orbit coupling, which is left out, may change the gap and this spectrum.", "The onsets share the error of HSE06's gap. In our one test on a magnet of a 4d or 5d metal HSE06's gap was about 2 eV wider than the measured one, and in 44 magnetic insulators of 3d metals it missed by 0.7 eV on average.", "The remaining notes are on the crystal's structure and ground state.", "Without a U, the gap in r²SCAN+rVV10 of a compound with moments on an open d shell can be several times too narrow.", "r²SCAN+rVV10 can choose the wrong magnetic order, or give one to a crystal that really has none."], "caution": "Some of these results are doubtful; see the notes after them.", "values": {"refractive_index_at_long_wavelengths": 2.21, "electronic_permittivity": 4.89, "refractive_index_at_589_nm": 2.34, "refractive_index_at_589_nm_by_polarisation": {"at 13° from c": 2.23, "at 13° from a": 2.34, "at 11° from b": 2.45}, "birefringence_at_long_wavelengths": 0.19, "birefringence_at_589_nm": 0.222, "abbe_number": null, "onset_of_direct_absorption_at_1_per_μm_eV": 2.39, "onset_above_band_gap_eV": 0.04, "onset_of_direct_absorption_at_10_per_μm_eV": 3.58, "direct_absorption_at_589_nm_per_μm": 0, "efficiency_of_an_ideal_solar_cell_0.5_μm_thick_by_direct_absorption_percent": 11.7}, "structure": {"cell": {"a": 4.873, "b": 6.223, "c": 8.301, "alpha": 89.89, "beta": 89.63, "gamma": 90.73}, "sites": [["Li", "1a", 0, 0, 0], ["Pd", "1c", 0, 0.5, 0], ["I", "2i", 0.0207, 0.7513, 0.6562], ["I", "2i", 0.477, 0.7571, 0.2628], ["O", "2i", 0.1477, 0.7483, 0.8693], ["O", "2i", 0.2412, -0.0215, 0.5979], ["O", "2i", 0.2461, 0.5426, 0.5849], ["O", "2i", 0.2682, 0.2447, 0.8969], ["O", "2i", 0.2599, 0.5244, 0.1877], ["O", "2i", 0.263, 0.969, 0.1885]], "relaxed_in": "r²SCAN+rVV10", "starting_structure": "a guess, made by putting other elements into another crystal's structure, and relaxing or resizing it with learned potentials"}, "ground_state": {"method": "r²SCAN+rVV10", "program": "dft", "energy_above_hull_meV_per_atom": 2, "magnetic_order": "antiferromagnetic"}, "notes_on_the_results": {"notes": ["Every transition is moved up by 1.24 eV, which makes the least direct gap 2.36 eV, as in HSE06. That is also its band gap.", "The transition across r²SCAN+rVV10's least direct gap is forbidden or nearly so: its Kane energy 2|p|²/m is under 0.01 eV. The first transition at that point whose mean Kane energy is 1 eV or more lies 3.04 eV higher.", "Some polarisation reaches 1 per μm at 2.37 eV, and at 3.25 eV all of them do, a spread of 0.88 eV. The first polarisation lies at 33° from a and the last at 46° from a, 26° apart. In between, the strongest absorption falls back to 0.00 per μm, at 2.83 eV.", "Up to 9 eV, the mean ε₂, smoothed by 0.1 eV, has peaks of 0.57 at 2.6 eV, 3.0 at 4.3 eV, 5.6 at 5.8 eV and 6.1 at 6.9 eV.", "The mean index rises by 0.0428 from 656 to 486 nm, for an Abbe number of 31.4, which doesn't count, since the crystal absorbs at or near those wavelengths.", "Sunlight (AM1.5G) offers 8.1 mA/cm² above the band gap of 2.36 eV, of which a film 500 nm thick on a mirror, with no reflection at its front, absorbs 6.2. With only the radiative loss of a perfect absorber with that gap, a film's efficiency would be 11.7%. That is as uncertain as the absorption near the edge.", "The shift exceeds the gap that it corrects, so the strength of the absorption near the edge is uncertain. Where that absorption is strong, the index is uncertain too, even at long wavelengths. In a magnet one shift for all transitions is crude, and those within an ion's own shell, which colour many such crystals, are missing. Local fields would lower the index and the absorption most for light polarised perpendicular to its layers. In our tests on four layered semiconductors, that index less the one within the layers was 0.2 to 0.6 too high, so a large birefringence may be half the real one, and a small one many times too small or of the wrong sign. If p, d or f levels of I form a band edge, spin–orbit coupling mixes them, which can brighten a weak or forbidden transition, though not one that parity forbids, and can shrink the spread between polarisations.", "The remaining notes are on the crystal's structure and ground state.", "The crystal's relaxation moved far from the starting structure."]}, "run_times": {"this_property": ["HSE06 single point with band energies (36 atoms, 3×3×3 k-mesh, bands at 7 k-points, spin-polarised): 2.6 min on 32 vCPUs (Intel Xeon).", "r²SCAN+rVV10 single point with independent-particle optics (36 atoms, 84 k-points, 279 bands, k·p interpolation between the k-points, spin-polarised): 4.8 min on 16 vCPUs (Intel Xeon).", "r²SCAN+rVV10 single point with independent-particle optics (36 atoms, 84 k-points, 1 k-point for the optics, 56 empty bands, spin-polarised): 2.3 min on 16 vCPUs (AMD EPYC).", "Together these used 3.3 vCPU-hours."]}}